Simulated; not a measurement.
{"formula": "La2PdPt3In2", "space_group": "P3m1", "property": "Bader charges", "method": {"name": "r²SCAN, with Bader's analysis of the density", "program": "our DFT code", "known_error": "In our tests on over 100 crystals, our DFT code's and VASP's mean charges of an element differed by 0.01 e in the median, and by about 0.3 e at most, in perchlorates, where our DFT code's match a calculation with all the electrons."}, "notes": ["Sites are numbered by element in the order of the structure's list, and are given only where an element's atoms differ by 0.05 e or more.", "A Bader charge is not an oxidation state: in a salt it's usually smaller, and in an alloy it also counts how the atoms share the space.", "Our own script averages the atoms' charges, and gives any maximum of the density on a bond between two like atoms of a non-metal or metalloid to those atoms.", "Electrons between the atoms, as in an electride, count as an atom's unless the density has a maximum there.", "The values leave out spin–orbit coupling."], "values": {"mean_charges_e": {"La": 1.61, "Pd": -0.7, "Pt": -1.18, "In": 0.52}, "charges_of_unlike_sites_e": {"In1": 0.58, "In2": 0.46}, "mean_basin_volumes_Å3": {"La": 21.0, "Pd": 21.2, "Pt": 24.7, "In": 19.6}}, "structure": {"cell": {"a": 4.636, "c": 9.484}, "sites": [["La", "1a", 0, 0, 0], ["La", "1b", "1/3", "2/3", 0.4933], ["Pd", "1a", 0, 0, 0.6686], ["Pt", "1a", 0, 0, 0.3342], ["Pt", "1b", "1/3", "2/3", 0.1668], ["Pt", "1b", "1/3", "2/3", 0.8198], ["In", "1c", "2/3", "1/3", 0.2479], ["In", "1c", "2/3", "1/3", 0.7506]], "relaxed_in": "r²SCAN", "starting_structure": "a calculated one from the Open Quantum Materials Database"}, "ground_state": {"method": "r²SCAN", "program": "our DFT code", "energy_above_hull_meV_per_atom": 11, "magnetic_order": "none"}, "run_times": {"this_property": ["Our DFT code, r²SCAN single point with Bader charges (8 atoms, 576 k-points): 37 s on 4 vCPUs (AMD EPYC)."]}}